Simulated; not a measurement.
{"formula": "Sc3PdPt2Ga3", "space_group": "P-62m", "property": "relaxed structure and formation energy", "method": {"name": "r²SCAN", "program": "dft", "known_error": "On alloys and other crystals with few anions or none in our tests, it missed measured formation enthalpies by 0.05 eV per atom and volumes by 1.5% on average. Its competing phases and elements may have used any of our builds. Put on one zero, their energies agreed within 0.13 meV per atom in nine of ten, but about one magnetic run in fifty ended in another state."}, "notes": ["A learned potential took the relaxation's first steps, and DFT finished it. No distortion of lower symmetry was looked for, except any that an order of spins or orbitals brings, so the crystal may be unstable against one.", "The values with spin–orbit coupling rest on a further run, with no atom moved. All the others leave it out.", "The hull is built from a list of measured and predicted phases of these elements, in the same method. Most of those were relaxed by a learned potential and then loosely by DFT, which in a few left the potential's cell as it was.", "In our tests the cohesive energies of 22 transition metals missed by 0.4 eV per atom on average, and a compound carries its elements' errors in proportion.", "The states at the Fermi level are averaged over about 0.1 eV.", "The formation energy is relative to hcp Sc (ferromagnetic in r²SCAN, unlike the real metal; the moments lower that metal by about 40 meV per Sc atom), fcc Pd (ferromagnetic in r²SCAN, unlike the real metal; the moments lower that metal by about 10 meV per Pd atom), fcc Pt and α-Ga.", "Our list of phases has no other structure of this formula, so none was compared."], "structure": {"cell": {"a": 7.275, "c": 3.37}, "sites": [["Sc", "3f", 0.3987, 0, 0], ["Pd", "1a", 0, 0, 0], ["Pt", "2d", "1/3", "2/3", 0.5], ["Ga", "3g", 0.7276, 0, 0.5]], "relaxed_in": "r²SCAN", "before_relaxation": {"source": "a calculated one from the Open Quantum Materials Database", "space_group": "P-62m", "cell": {"a": 7.34, "c": 3.364}, "sites": [["Sc", "3f", 0.3962, 0, 0], ["Pd", "1a", 0, 0, 0], ["Pt", "2d", "1/3", "2/3", 0.5], ["Ga", "3g", 0.7251, 0, 0.5]]}}, "values": {"formation_energy_eV_per_atom": -1.08, "energy_above_hull_meV_per_atom": 0, "cohesive_energy_eV_per_atom": 5.09, "band_gap_eV": 0.0, "states_at_fermi_level_per_eV_per_atom": 0.58, "unenhanced_sommerfeld_coefficient_mJ_per_K2_per_mol_of_atoms": 1.38, "density_g_per_cm3": 9.04, "volume_Å3_per_atom": 17.16, "magnetic_order": "none", "formation_energy_with_spin_orbit_eV_per_atom": -1.076, "band_gap_with_spin_orbit_eV": 0.0, "states_at_fermi_level_with_spin_orbit_per_eV_per_atom": 0.51, "dimensions_of_bonding": 3, "is_polar": false, "nearest_neighbours_Å": {"Pd–Ga": 2.6, "Pt–Ga": 2.67, "Sc–Pt": 2.79}, "neighbours": {"Sc": "4 Pt at 2.79 Å, 1 Pd at 2.90 Å, 6 Ga (2 at 2.93 and 4 at 3.07 Å) and 2 Sc at 3.37 Å", "Pd": "6 Ga at 2.60 Å and 3 Sc at 2.90 Å", "Pt": "3 Ga at 2.67 Å and 6 Sc at 2.79 Å", "Ga": "2 Pd at 2.60 Å, 2 Pt at 2.67 Å and 6 Sc (2 at 2.93 and 4 at 3.07 Å)"}, "shortest_distances_of_other_pairs_Å": {"Pd–Pd": 3.37, "Pt–Pt": 3.37, "Ga–Ga": 3.37}, "lowest_mixture_of_other_formulas": [{"formula": "ScPtGa", "space_group": "Pnma", "share_of_atoms": 0.667, "formation_energy_eV_per_atom": -1.152, "structure_is_from": "the Materials Project"}, {"formula": "ScPdGa", "space_group": "Pnma", "share_of_atoms": 0.333, "formation_energy_eV_per_atom": -0.892, "structure_is_from": "the Materials Project"}], "energy_above_that_mixture_meV_per_atom": -14}, "notes_on_the_results": {"notes": ["The relaxed crystal is itself among the listed phases, one from OQMD.", "No lower state came from starting with parallel or opposed spins."]}, "run_times": {"relaxation_and_ground_state": ["The learned potential PET-MAD, first guess at the structure, which DFT may not use (9 atoms): 13 s on 4 vCPUs (AMD EPYC).", "r²SCAN single point, 12 runs: from 10 s (9 atoms, 250 k-points, light settings) to 40 s (18 atoms, 5×5×5 k-mesh, spin-polarised, light settings) on 4 vCPUs (AMD EPYC), summing to 4.2 min.", "r²SCAN single point, 5 runs (18 atoms, spin-polarised, light settings): from 9 s (5×5×5 k-mesh) to 26 s (180 k-points) on 16 vCPUs (AMD EPYC), summing to 93 s.", "r²SCAN relaxation (9 atoms, 275 k-points, 7 steps): 30 s on 4 vCPUs (AMD EPYC).", "r²SCAN relaxation (9 atoms, 686 k-points, 5 steps): 13 s on 16 vCPUs (AMD EPYC).", "r²SCAN single point with band energies (9 atoms, 432 k-points, bands at 140 k-points): 13 s on 16 vCPUs (AMD EPYC).", "r²SCAN single point with density of states (9 atoms, 144 k-points, 1,152-point k-mesh for the density of states): 23 s on 4 vCPUs (AMD EPYC).", "r²SCAN+SOC single point with density of states (9 atoms, 144 k-points, 1,152-point k-mesh for the density of states): 23 s on 16 vCPUs (AMD EPYC).", "Together these used 59 vCPU-minutes."]}}